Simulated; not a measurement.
{"formula": "Fe2InBr6Cl2", "space_group": "P1", "property": "magnetic ground state among collinear orders", "method": {"name": "r²SCAN+U+rVV10 (U = 2.5 eV on Fe)", "program": "dft", "known_error": "On oxides and halides with a U in our tests, it told rightly whether a magnet has a net moment or is an antiferromagnet in 158 of 184, missed measured ordered moments by 0.3 μB on average, and gave an order to 10 of 11 that really have none. Its competing phases and elements may have used any of our builds. Put on one zero, their energies agreed within 0.13 meV per atom in nine of ten, but about one magnetic run in fifty ended in another state."}, "notes": ["The moments are spins alone, and a site's is that within a sphere whose radius is about 0.4 of its atom's shortest bond.", "A label such as Fe1 counts that element's sites, in the structure's order.", "In our tests on five chlorides and bromides, the gap in r²SCAN with a U was up to 1.5 eV too narrow.", "With a U, an order of the d orbitals can distort a crystal far more than it really does."], "caution": "Some of these results are doubtful; see the notes after them.", "values": {"magnetic_order": "antiferromagnetic", "kind_of_order_is_decided_in_this_method": true, "net_moment_μB_per_formula_unit": 0.0, "site_moments_μB": {"Fe1": [3.4, -3.4], "Fe2": [3.79, -3.79], "Br6": [0.1, -0.1], "Br2": [0.1, -0.1], "Br5": [0.1, -0.1], "Cl2": [0.08, -0.08], "Cl1": [0.22, -0.22]}, "list_of_orders": [{"order": "the ground state's order (spins opposed in none of the Fe1–Fe2 pairs at 5.58 Å, all at 5.80 Å, none at 5.82 Å, all at 6.20 Å and none at 6.24 Å)", "energy_meV_per_magnetic_atom": -2.6}, {"order": "spins opposed in none of the Fe1–Fe2 pairs at 5.58 Å, none at 5.80 Å, all at 5.82 Å, half at 6.20 Å and all at 6.24 Å", "energy_meV_per_magnetic_atom": -2.5}, {"order": "spins opposed in none of the Fe1–Fe2 pairs at 5.58 Å, all at 5.80 Å, none at 5.82 Å, none at 6.20 Å and all at 6.24 Å", "energy_meV_per_magnetic_atom": -2.4}, {"order": "spins opposed in all of the Fe1–Fe2 pairs at 5.58 Å, none at 5.80 Å, all at 5.82 Å, all at 6.20 Å and none at 6.24 Å", "energy_meV_per_magnetic_atom": -2.4}, {"order": "parallel spins", "energy_meV_per_magnetic_atom": 0}]}, "structure": {"cell": {"a": 6.626, "b": 6.642, "c": 9.148, "alpha": 89.05, "beta": 88.63, "gamma": 60.44}, "sites": [["Fe", "1a", 0, 0, 0], ["Fe", "1a", 0.3247, 0.3224, 0.5342], ["In", "1a", 0.6649, 0.6582, 0.257], ["Br", "1a", 0.0159, 0.6421, 0.1125], ["Br", "1a", 0.3344, 0.6649, 0.4538], ["Br", "1a", 0.3464, 0.9993, 0.1028], ["Br", "1a", 0.6442, 0.3329, 0.1109], ["Br", "1a", 0.6658, 0.9775, 0.4529], ["Br", "1a", 0.9797, 0.3285, 0.4523], ["Cl", "1a", 0.3185, 0.3221, 0.767], ["Cl", "1a", 0.9854, 0.9801, 0.7635]], "relaxed_in": "r²SCAN+U+rVV10 (U = 2.5 eV on Fe)", "starting_structure": "a calculated one from the Alexandria database"}, "ground_state": {"method": "r²SCAN+U+rVV10", "program": "dft", "energy_above_hull_meV_per_atom": 143}, "notes_on_the_results": {"notes": ["By their coarse meshes of k-points, the list's energies can be several meV off.", "The crystal's relaxation began in space group P-3 with 11 atoms in the primitive cell, and didn't keep that symmetry.", "Spins are parallel out to 5.58 Å, and opposed in all of the Fe1–Fe2 pairs at 5.80 Å and in none at 5.82 Å. The spins form (0 1 −1) layers 1.0 to 3.8 Å apart, two up and two down.", "This is the lowest state found from 17 collinear starts. The list's distances and energies, per Fe, are from rougher runs with fewer k-points, on the structure relaxed from parallel spins. With the full k-points, and relaxed only where that promised a gain, this state lies 2.6 meV per Fe below parallel spins. Relaxing this order promised next to no gain, so its structure is the one to which the parallel start relaxed. The list leaves out further states, from −2.4 up.", "The electrons with a U may settle in several states, and this is the lowest that a search found in this cell. The orbitals with a U have less symmetry than the starting structure, and the atoms were free to follow. A run that starts from free atoms' orbitals, with high parallel spins, ends instead in another insulating state. That lies 16 meV per atom above the lowest state that a search of the orbitals finds, with both on a starting guess that a learned potential had relaxed and DFT hadn't."]}}